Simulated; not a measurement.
{"formula": "CdGaSbTe", "space_group": "R3m", "property": "phonon spectrum", "method": {"name": "harmonic phonons by finite displacements in r²SCAN+rVV10", "program": "The DFT code for the forces and phonopy 4.13 for the dynamical matrices, with our own scripts for the force constants, their interpolation and the sums", "known_error": "In our tests of r²SCAN on insulators without moments, the highest optical frequency at Γ, without any longitudinal shift, was typically 1.3% from the measured one (91 crystals) and the entropy at 298 K 1.2% (62), with nine in ten within about 6 and 4%, but one soft polar mode was 30% too low. Those tests had phonopy's usual interpolation, and not this one, which hasn't been tested against measurement. It's least sure for the softest sound waves, which it can make too stiff or too soft, and so for the displacements, above all in layers, chains or molecules."}, "notes": ["The force constants are from frozen waves at 4 distinct wavevectors, on a superlattice that is at least 8 Å across.", "The LO–TO splitting is from Born charges and ε∞ found by perturbation theory with r²SCAN.", "The optical frequencies at Γ are without the shift of the longitudinal modes.", "On a superlattice under 10 Å across the displacements may be off by 5% or more, since it has few of the long waves on which they rest.", "The sums over the modes are given whether or not the crystal survives to each temperature, and leave out anharmonicity and thermal expansion.", "An instability between the calculated wavevectors could be missed, as could a weak one to a uniform strain.", "The Debye temperature is that of a Debye spectrum with the same mean frequency, and can lie far from the usual one, which rests on the sound waves.", "Wavevectors q are in the reciprocal axes of the conventional cell.", "The values leave out spin–orbit coupling.", "The remaining notes are on the crystal's structure and ground state.", "The ground state's two gaps alone don't show whether spin–orbit coupling has inverted the bands.", "Without spin–orbit coupling, a narrow gap in r²SCAN+rVV10 of a compound of Sb, Te, Hg or Tl can be too wide as well as too narrow.", "With spin–orbit coupling a gap in r²SCAN+rVV10 is usually too narrow, unless the bands are inverted, so it needn't be nearer the real one than the gap without."], "values": {"has_imaginary_modes": false, "highest_frequency_cm-1": 219, "optical_frequencies_at_gamma_cm-1": [34, 34, 131, 145, 145, 165, 198, 211, 211], "highest_longitudinal_frequency_at_gamma_cm-1": 219, "frequencies_at_zone_boundary_cm-1": {"q = (0, 1/2, 1)": [26, 36, 43, 51, 128, 144, 151, 151, 167, 187, 200, 200], "q = (0, 0, 3/2)": [27, 27, 32, 32, 85, 89, 144, 144, 178, 210, 210, 211], "q = (1/2, 0, 1/2)": [32, 55, 56, 66, 112, 124, 148, 150, 173, 188, 198, 199]}, "dispersion_cm-1": {"(ζ, 0, 0)": {"ζ = 0": [0, 0, 0, 34, 34, 131, 145, 150, 165, 198, 211, 219], "ζ = 3/8*": [30, 45, 51, 65, 106, 133, 143, 149, 171, 189, 200, 203], "ζ = 3/4*": [32, 33, 46, 67, 89, 110, 147, 150, 171, 194, 205, 211], "ζ = 9/8*": [23, 33, 37, 48, 67, 109, 145, 147, 173, 204, 209, 212], "ζ = 3/2": [26, 36, 43, 51, 128, 144, 151, 151, 167, 187, 200, 200]}, "(ζ, ζ, 0)": {"ζ = 0": [0, 0, 0, 34, 34, 131, 145, 150, 165, 198, 211, 219], "ζ = 1/6*": [27, 44, 55, 61, 86, 130, 141, 150, 170, 191, 204, 209], "ζ = 1/4*": [35, 54, 60, 79, 107, 131, 139, 155, 170, 189, 194, 203], "ζ = 1/3*": [39, 47, 60, 92, 120, 126, 143, 157, 167, 185, 190, 202], "ζ = 1/2": [26, 36, 43, 51, 128, 144, 151, 151, 167, 187, 200, 200]}, "(0, 0, ζ)": {"ζ = 0": [0, 0, 0, 34, 34, 136, 145, 145, 165, 211, 211, 212], "ζ = 3/8*": [9, 9, 23, 34, 34, 131, 144, 144, 168, 211, 211, 212], "ζ = 3/4*": [18, 18, 34, 34, 46, 120, 144, 144, 173, 210, 210, 212], "ζ = 9/8*": [24, 24, 33, 33, 67, 105, 144, 144, 176, 210, 210, 211], "ζ = 3/2": [27, 27, 32, 32, 85, 89, 144, 144, 178, 210, 210, 211]}}, "density_of_states": {"bin_width_cm-1": 20, "percent_of_modes": [1, 13, 14, 6, 3, 6, 7, 17, 8, 12, 13]}, "mean_frequency_cm-1": 123, "mean_frequency_by_element_cm-1": {"Cd": 100, "Ga": 157, "Sb": 123, "Te": 112}, "debye_temperature_of_the_mean_frequency_K": 236, "widest_gap_cm-1": 7, "branch_groups": [{"branches": 8, "range_cm-1": [0, 158], "kinetic_energy_percent": {"Te": 32, "Cd": 32, "Sb": 24, "Ga": 12}}, {"branches": 1, "range_cm-1": [165, 178], "kinetic_energy_percent": {"Cd": 42, "Sb": 31, "Te": 21}}, {"branches": 3, "range_cm-1": [185, 219], "kinetic_energy_percent": {"Ga": 66, "Sb": 27}}], "zero_point_energy_meV_per_atom": 22.9, "vibrational_free_energy_meV_per_atom": {"50 K": 21, "100 K": 14, "200 K": -14, "298 K": -53, "600 K": -217, "1000 K": -494}, "vibrational_entropy_J_per_K_mol_atoms": {"50 K": 8.3, "100 K": 18.8, "200 K": 33.5, "298 K": 42.9, "600 K": 60.0, "1000 K": 72.7}, "isochoric_heat_capacity_J_per_K_mol_atoms": {"50 K": 11.1, "100 K": 18.8, "200 K": 23.1, "298 K": 24.1, "600 K": 24.7, "1000 K": 24.9}, "isochoric_specific_heat_at_298_K_J_per_g_K": 0.223, "mean_on_site_force_constant_N_per_m": {"Cd": 86, "Ga": 117, "Sb": 136, "Te": 116}, "rms_displacement_along_one_axis_at_298_K_Å": {"Cd": 0.152, "Ga": 0.122, "Sb": 0.115, "Te": 0.131}, "rms_displacement_along_one_axis_at_0_K_Å": {"Cd": 0.048, "Ga": 0.047, "Sb": 0.041, "Te": 0.042}, "rms_displacement_by_axis_at_298_K_Å": {"Cd": {"c": 0.137, "perpendicular to c": 0.158}, "Ga": {"c": 0.129, "perpendicular to c": 0.119}, "Sb": {"c": 0.12, "perpendicular to c": 0.113}, "Te": {"c": 0.118, "perpendicular to c": 0.137}}}, "structure": {"cell": {"a": 4.419, "c": 22.231}, "sites": [["Cd", "3a", 0, 0, 0], ["Ga", "3a", 0, 0, 0.4945], ["Sb", "3a", 0, 0, 0.1249], ["Te", "3a", 0, 0, 0.6143]], "relaxed_in": "r²SCAN+rVV10", "starting_structure": "a calculated one, made by putting other elements into a structure from the Materials Project or the Crystallography Open Database and relaxing it with the learned potential PET-OMat"}, "ground_state": {"method": "r²SCAN+rVV10", "program": "dft", "energy_above_hull_meV_per_atom": 42, "magnetic_order": "none"}, "notes_on_the_results": {"notes": ["For the interpolation, each force constant, apart from the dipoles' part, which is summed by Ewald's method, is shared among its pair's periodic images, with weights that fall as the seventh power of their distance, and the shares are then adjusted to meet Born and Huang's conditions of rotational invariance and zero stress. That leaves the modes at the superlattice's own wavevectors as they were calculated.", "The zone's boundary is listed only where a wave doubles the cell. The softest mode there has 55% of its kinetic energy on Cd and 43% on Te, and moves the atoms mostly perpendicular to c. Cd moves furthest.", "The dispersion's lines are in the reciprocal axes of the conventional cell, and run from Γ up to the wave that doubles the primitive cell. A point with * is interpolated, which is least sure for the lowest branches, and can make a real mode imaginary, or an imaginary one real. At ζ = 0 the longitudinal modes have their shift for that direction. On a superlattice under 10 Å across, a low mode with * can be off by half or more, as one was in our test of HfVGe."]}, "run_times": {"this_property": ["r²SCAN+rVV10 single point (4 atoms, 512 k-points): 14 s on 4 vCPUs (AMD EPYC).", "r²SCAN+rVV10 single point, 28 runs: from 11 s (4 atoms, 512 k-points) to 26 s (8 atoms, 256 k-points) on 16 vCPUs (AMD EPYC), summing to 9.1 min.", "r²SCAN DFPT permittivity and Born charges with their ground state (4 atoms, 338 k-points, further k-points of its own for the field's response): 3.6 min on 4 vCPUs (Intel Xeon 6975P-C).", "phonopy, phonon spectrum and thermal properties from given force constants (4 atoms): 2 s on 4 vCPUs (AMD EPYC).", "phonopy, phonon spectrum and thermal properties from given force constants (4 atoms): 3 s on 1 vCPU (Intel Xeon).", "phonopy, phonon density of states from given force constants (4 atoms): 1 s on 1 vCPU (Intel Xeon).", "phonopy, phonon dispersion from given force constants (4 atoms): 1 s on 1 vCPU (Intel Xeon).", "Together these used 2.7 vCPU-hours."]}}